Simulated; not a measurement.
{"material": "amorphous Ta₅₄Zr₂₅Al₂₁ oxide", "family": "amorphous high-κ oxides", "design": {"base": "Ta", "second": "Al", "second_percent": 21, "third": "Zr", "third_percent": 25, "fourth": null, "fourth_percent": 0, "nitrogen": 0}, "nominal_atomic_percent": {"Al": 6.64, "O": 68.4, "Ta": 17.06, "Zr": 7.9}, "method": "One cell of this glass, which learned potentials quenched from the melt and DFT then relaxed. One cell's values scatter about the glass's. Springs kept the hot anions from pairing. So fast a quench leaves more disorder than a real glass has, and the composition may really crystallise or unmix. VASP then calculated the cells in r²SCAN+rVV10 at one k-point, without spin. A cell counts as relaxed if no force is over 0.15 eV/Å. A learned potential proposes how the ions follow a strain or a field, and directions in which it slides are pinned. That can leave one cell's modulus a fifth too high. The moduli are Voigt's averages, an upper bound. Neighbours are counted within 1.32 times the cation's usual distance to its three nearest anions, and their means are over the cations. The mean bond length averages each kind of bond's median. The formation energy is from the elements' crystals and molecules, whose runs had their own cutoff and k-meshes, with no correction. The electrons' responses are plain r²SCAN's. The spectrum is of independent electrons on a finer mesh, with the empty bands raised by HSE06's shift. Tauc's line is fitted where α is 30,000 to 200,000 per cm, and no gap is given where it ends well below the cells' lowest transitions. The index is at 633 nm, from ε∞ in a finite field, with that spectrum's dispersion.", "check_against_measurements": {"summary": "Against measurements on dense films and bulk glasses of oxides and oxynitrides, this method's mean error, and its root-mean-square error in a change, were: density 1% low and 5% (45 cases); Young's modulus 18% low and 21% (29 cases); index 1% high and 3% (34 cases); dielectric constant κ 3% low and 37% (76 cases); Tauc gap 13% low and 23% (31 cases, and 1 with no value). Over amorphous materials of all sorts, they were 1% high and 2% for 50 bond lengths, and 1% high and 13% for 53 coordination numbers. No formation energy or thermal conductivity was compared.", "properties": {"density": {"bar": "met", "least_change_taken_as_resolved": "12%"}, "Young's modulus": {"bar": "missed, with an error in a change of 21% (23% among films), against a bar of 11% and 64% for predicting no change", "least_change_taken_as_resolved": "26%"}, "refractive index": {"bar": "missed, with an error in a change of 4.1% among films, against a bar of 3.5% and 19% for predicting no change", "least_change_taken_as_resolved": "7%"}, "dielectric constant κ": {"bar": "missed, with an error in a change of 37% (45% among films), against a bar of 15% and 90% for predicting no change", "least_change_taken_as_resolved": "57%"}, "Tauc gap": {"bar": "missed, with an error in a change of 23%, against a bar of 9% and 39% for predicting no change", "least_change_taken_as_resolved": "26%"}, "mean bond length": {"bar": "missed, with an error in a change of 2.7% among films, against a bar of 2% and 22% for predicting no change", "least_change_taken_as_resolved": "4%"}, "mean coordination number": {"bar": "missed, with an error in a change of 13% (15% among films), against a bar of 10% and 69% for predicting no change", "least_change_taken_as_resolved": "17%"}}}, "atoms_in_the_cell": {"Al": 7, "O": 69, "Ta": 17, "Zr": 8}, "density_g_per_cm3": 6.794, "youngs_modulus_gpa": 128.791, "mean_coordination": 5.844, "mean_bond_length_angstrom": 2.007, "formation_energy_ev_per_atom": -3.222, "bulk_modulus_gpa": 113.041, "shear_modulus_gpa": 49.153, "failures": [], "structure_from_the_learned_potential": {"cubic_cell_side_angstrom": 10.771, "positions_angstrom": {"Al": [[6.931, 8.473, 10.694], [4.008, 10.191, 10.298], [10.423, 5.775, 3.846], [6.076, 10.172, 8.553], [0.261, 6.114, 8.648], [4.925, 3.577, 1.6], [5.632, 10.043, 5.865]], "O": [[8.267, 3.941, 6.763], [8.37, 7.149, 0.207], [9.268, 5.618, 8.724], [1.079, 8.503, 0.971], [2.225, 10.131, 9.529], [5.722, 0.001, 4.092], [0.388, 0.669, 4.845], [9.464, 0.758, 8.471], [0.07, 9.269, 8.915], [1.735, 7.201, 8.304], [8.738, 1.772, 5.364], [6.004, 8.489, 5.069], [7.578, 3.771, 3.753], [7.249, 6.675, 6.998], [2.963, 2.089, 6.598], [1.011, 4.532, 9.022], [8.278, 3.361, 9.489], [10.11, 6.685, 2.389], [4.231, 4.959, 0.248], [5.454, 5.636, 4.957], [6.842, 0.034, 6.957], [10.586, 6.445, 6.922], [5.694, 9.687, 10.233], [4.351, 0.247, 8.656], [9.966, 9.372, 2.553], [5.791, 7.191, 0.336], [9.473, 9.836, 0.13], [6.622, 5.303, 9.79], [2.963, 0.734, 3.406], [1.019, 2.542, 0.136], [5.821, 3.183, 7.997], [5.788, 5.045, 2.22], [0.381, 8.413, 4.764], [9.317, 1.713, 2.854], [10.216, 4.048, 3.491], [4.07, 0.078, 6.019], [3.215, 3.529, 9.168], [3.387, 6.174, 2.62], [6.944, 0.996, 9.173], [7.22, 1.156, 1.526], [0.948, 0.265, 1.102], [3.482, 8.487, 10.752], [7.638, 8.983, 9.017], [6.102, 2.166, 5.51], [8.895, 5.941, 4.807], [3.137, 3.183, 1.37], [8.08, 10.422, 3.625], [2.415, 6.359, 10.697], [1.92, 9.561, 6.84], [7.389, 9.343, 1.477], [0.006, 7.042, 10.172], [0.361, 3.207, 6.182], [0.917, 2.335, 2.864], [4.678, 5.84, 8.099], [3.399, 7.201, 5.703], [2.589, 4.782, 6.601], [1.397, 1.462, 8.35], [5.273, 8.912, 7.452], [5.829, 3.022, 0.118], [0.745, 4.676, 1.205], [9.437, 1.594, 0.39], [3.713, 0.615, 0.723], [9.206, 9.33, 6.429], [4.799, 8.443, 2.359], [8.828, 4.207, 1.068], [3.289, 3.521, 4.298], [1.218, 5.981, 4.609], [5.32, 2.425, 2.941], [7.238, 7.289, 3.177]], "Ta": [[2.213, 4.38, 0.008], [10.403, 2.377, 4.628], [9.185, 9.728, 8.221], [7.439, 2.088, 10.542], [1.691, 8.217, 9.951], [6.319, 9.005, 3.19], [5.013, 4.369, 9.138], [8.329, 5.282, 10.322], [2.812, 0.265, 7.52], [2.366, 1.333, 1.776], [8.744, 5.693, 6.693], [10.428, 3.116, 1.591], [4.127, 6.931, 1.029], [8.847, 10.77, 1.702], [1.833, 3.418, 7.461], [10.058, 7.965, 1.102], [6.823, 5.469, 3.678]], "Zr": [[3.165, 5.44, 4.475], [4.148, 1.766, 4.66], [7.145, 1.757, 3.701], [5.269, 7.136, 6.61], [0.362, 0.644, 9.957], [9.944, 9.888, 4.623], [7.315, 2.106, 7.102], [1.48, 7.609, 6.177]]}}, "structure_relaxed_by_dft": {"cubic_cell_side_angstrom": 10.761, "positions_angstrom": {"Al": [[6.917, 8.463, 10.685], [4.002, 10.196, 10.279], [10.409, 5.766, 3.844], [6.08, 10.16, 8.549], [0.254, 6.117, 8.635], [4.907, 3.586, 1.604], [5.634, 10.019, 5.869]], "O": [[8.264, 3.927, 6.75], [8.351, 7.148, 0.206], [9.256, 5.614, 8.704], [1.074, 8.485, 0.964], [2.235, 10.137, 9.505], [5.727, 10.758, 4.097], [0.403, 0.672, 4.835], [9.473, 0.76, 8.492], [0.086, 9.246, 8.918], [1.723, 7.187, 8.289], [8.735, 1.746, 5.368], [6.004, 8.472, 5.065], [7.562, 3.751, 3.755], [7.24, 6.676, 6.993], [2.963, 2.092, 6.585], [1.004, 4.536, 9.012], [8.294, 3.362, 9.5], [10.097, 6.667, 2.386], [4.223, 4.949, 0.261], [5.448, 5.621, 4.954], [6.852, 0.023, 6.952], [10.57, 6.445, 6.904], [5.686, 9.691, 10.234], [4.363, 0.255, 8.642], [9.966, 9.371, 2.537], [5.771, 7.183, 0.303], [9.458, 9.83, 0.109], [6.623, 5.304, 9.778], [2.97, 0.692, 3.412], [1.006, 2.555, 0.123], [5.827, 3.181, 8.003], [5.785, 5.049, 2.223], [0.35, 8.388, 4.749], [9.318, 1.696, 2.856], [10.205, 4.034, 3.493], [4.079, 0.076, 6.013], [3.21, 3.524, 9.157], [3.372, 6.167, 2.612], [6.946, 0.991, 9.165], [7.209, 1.154, 1.518], [0.951, 0.273, 1.099], [3.476, 8.498, 10.735], [7.616, 8.96, 9.015], [6.092, 2.165, 5.507], [8.874, 5.925, 4.788], [3.123, 3.182, 1.372], [8.07, 10.401, 3.613], [2.426, 6.36, 10.673], [1.909, 9.558, 6.83], [7.393, 9.329, 1.469], [10.756, 7.017, 10.171], [0.353, 3.217, 6.194], [0.926, 2.344, 2.856], [4.659, 5.843, 8.106], [3.395, 7.201, 5.684], [2.6, 4.787, 6.589], [1.405, 1.483, 8.342], [5.268, 8.906, 7.45], [5.814, 3.033, 0.116], [0.744, 4.685, 1.21], [9.428, 1.6, 0.402], [3.709, 0.645, 0.702], [9.221, 9.325, 6.446], [4.8, 8.434, 2.349], [8.812, 4.207, 1.092], [3.274, 3.504, 4.272], [1.212, 5.96, 4.606], [5.308, 2.416, 2.925], [7.243, 7.286, 3.173]], "Ta": [[2.204, 4.379, 0.008], [10.392, 2.378, 4.639], [9.178, 9.712, 8.244], [7.422, 2.087, 10.541], [1.689, 8.213, 9.934], [6.325, 9.002, 3.191], [5.007, 4.368, 9.142], [8.33, 5.269, 10.313], [2.817, 0.273, 7.509], [2.374, 1.327, 1.796], [8.736, 5.687, 6.69], [10.418, 3.116, 1.593], [4.116, 6.937, 1.033], [8.848, 0.003, 1.692], [1.836, 3.427, 7.463], [10.032, 7.95, 1.099], [6.828, 5.466, 3.689]], "Zr": [[3.158, 5.424, 4.471], [4.147, 1.758, 4.662], [7.135, 1.751, 3.696], [5.255, 7.126, 6.611], [0.38, 0.669, 9.937], [9.935, 9.886, 4.625], [7.311, 2.106, 7.096], [1.48, 7.612, 6.166]]}}, "run_times": ["melt and quench on the learned potential PET-MAD-S 1.6 (with VASP's single points, to correct its pressure), 6 runs (101 to 102 atoms): 6,831 to 8,624 s each on 4 vCPUs (AMD EPYC).", "r²SCAN+rVV10 relaxation in VASP, 6 runs (101 to 102 atoms): 397 to 1,309 s each on 16 vCPUs (AMD EPYC).", "r²SCAN response to a field in VASP, 4 runs (101 to 102 atoms): 1,079 to 2,416 s each on 16 vCPUs (AMD EPYC, Intel Xeon).", "r²SCAN+rVV10 force constants in VASP, 4 runs (101 to 102 atoms): 543 to 747 s each on 16 vCPUs (AMD EPYC, Intel Xeon).", "r²SCAN+rVV10 elastic constants in VASP, 6 runs (101 to 102 atoms): 954 to 1,120 s each on 16 vCPUs (AMD EPYC, Intel Xeon).", "HSE06 levels in VASP, 4 runs (101 to 102 atoms): 159 to 285 s each on 16 vCPUs (AMD EPYC, Intel Xeon).", "r²SCAN optical spectrum in VASP, 4 runs (101 to 102 atoms): 547 to 1,355 s each on 16 vCPUs (AMD EPYC, Intel Xeon)."]}